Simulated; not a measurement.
{"formula": "Mg2MnHfO6", "space_group": "R3", "property": "electric field gradients and quadrupole couplings", "method": {"name": "r²SCAN+U (U = 1.7 eV on Mn)", "program": "dft", "known_error": "In our tests on 74 crystals, none a known magnet or with a U, 83 quadrupole couplings lay typically 10% from the measured ones, but small ones can be far off, and in four salts with nearly degenerate d orbitals Fe's Mössbauer splittings were mostly 1.6 to 3 times too large."}, "notes": ["The gradients are for atoms at rest. Vzz is the tensor's principal value of largest size. A coupling is the size of eQVzz/h, for the isotope's tabulated quadrupole moment Q (Stone, IAEA, INDC(NDS)-0833, 2021). A site's number counts its element's sites in the structure's order.", "Spin–orbit coupling is left out, which can move the gradients at and beside Hf. In our tests it moved some heavy elements' by next to nothing, and Bi's in Bi₂Se₃ by over half.", "The gradients are those of the magnetic state, whose order, uneven filling of the orbitals or slight distortion can give a site a gradient or an asymmetry that the structure's symmetry forbids. Where it makes a site's atoms differ, the largest is given. An NQR line leaves out the hyperfine field of that order, which would split it.", "The remaining notes are on the crystal's structure and ground state.", "In our tests on oxides, the gap in r²SCAN with a U missed measured ones by 0.5 eV on average, and was about as often too wide as too narrow.", "r²SCAN+U can choose the wrong magnetic order, or give one to a crystal that really has none."], "values": {"sites": {"Mg1": {"Vzz_1e21_V_per_m2": 1.04, "asymmetry": 0.0, "isotope": "25Mg", "quadrupole_coupling_size_MHz": 5.01, "highest_NQR_line_MHz": 1.5}, "Mg2": {"Vzz_1e21_V_per_m2": 0.81, "asymmetry": 0.0, "isotope": "25Mg", "quadrupole_coupling_size_MHz": 3.89, "highest_NQR_line_MHz": 1.17}, "Mn": {"Vzz_1e21_V_per_m2": -0.031, "asymmetry": 0.0, "Vzz_axis": "along c", "isotope": "55Mn", "quadrupole_coupling_size_MHz": 0.25, "highest_NQR_line_MHz": 0.075}, "Hf": {"Vzz_1e21_V_per_m2": 5.38, "asymmetry": 0.0, "isotope": "177Hf", "quadrupole_coupling_size_MHz": 438, "highest_NQR_line_MHz": 93.9}, "O1": {"Vzz_1e21_V_per_m2": 7.6, "asymmetry": 0.29, "isotope": "17O", "quadrupole_coupling_size_MHz": 4.7, "highest_NQR_line_MHz": 1.39}, "O2": {"Vzz_1e21_V_per_m2": 6.09, "asymmetry": 0.43, "isotope": "17O", "quadrupole_coupling_size_MHz": 3.77, "highest_NQR_line_MHz": 1.09}}}, "structure": {"cell": {"a": 5.121, "c": 13.762}, "sites": [["Mg", "3a", 0, 0, 0], ["Mg", "3a", 0, 0, 0.4936], ["Mn", "3a", 0, 0, 0.7015], ["Hf", "3a", 0, 0, 0.2088], ["O", "9b", 0.0386, 0.337, 0.7715], ["O", "9b", 0.0479, 0.6784, 0.2772]], "relaxed_in": "r²SCAN+U (U = 1.7 eV on Mn)", "starting_structure": "a calculated one from the Alexandria database"}, "ground_state": {"method": "r²SCAN+U", "program": "dft", "energy_above_hull_meV_per_atom": 83, "magnetic_order": "ferromagnetic"}, "notes_on_the_results": {"notes": ["By Löwdin's projections, Mn's d orbitals hold 4.94 electrons, and dxy + dx²−y² − (dxz + dyz)/2 − dz² is −0.01, with z along the axis of Vzz. These counts move charge from anions to cations, so they compare only between sites with like neighbours, and to about 0.03 electron. A positive imbalance makes Vzz more positive, but uneven p orbitals, which aren't counted, often outweigh it."]}, "run_times": {"this_property": ["r²SCAN+U single point with electric field gradients (10 atoms, 8×8×8 k-mesh, spin-polarised): 25 s on 16 vCPUs (AMD EPYC).", "r²SCAN+U single point (10 atoms, 8×8×8 k-mesh, spin-polarised): 27 s on 16 vCPUs (AMD EPYC).", "Together these used 14 vCPU-minutes."]}}